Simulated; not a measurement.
{"formula": "CaZnSi2N4", "space_group": "I-4", "property": "spin–orbit splittings at the band edges", "method": {"name": "r²SCAN with spin–orbit coupling", "program": "dft", "known_error": "In our tests on 11 semiconductors with no atom heavier than tellurium, r²SCAN's split-off energies were typically 5% under the measured ones (in Carrier and Wei, arXiv:cond-mat/0403409), while its gaps are usually too narrow, and its spin splittings have had only one test against measurement (Sakano et al., arXiv:1205.3005)."}, "notes": ["The bands, and so the gap, were made self-consistent with spin–orbit coupling, with no atom moved.", "Coordinates of k are in the reciprocal axes of the conventional cell.", "The remaining notes are on the crystal's structure and ground state.", "The gap in r²SCAN is typically 20 to 30% too narrow, by our tests."], "structure": {"cell": {"a": 4.848, "c": 7.637}, "sites": [["Ca", "2a", 0, 0, 0], ["Zn", "2c", 0, 0.5, 0.25], ["Si", "2b", 0, 0, 0.5], ["Si", "2d", 0, 0.5, 0.75], ["N", "8g", 0.168, 0.2344, 0.6351]], "relaxed_in": "r²SCAN", "starting_structure": "a calculated one from the Open Quantum Materials Database"}, "values": {"r²SCAN_gap_without_the_coupling_eV": 3.2, "r²SCAN_gap_with_the_coupling_eV": 3.2, "valence_top_at": "zone-boundary point k = (0.5, 0.5, 0.5)", "conduction_bottom_at": "Γ", "valence_spin_splitting_meV": 0, "conduction_spin_splitting_meV": 0, "conduction_spin_splitting_coefficient_α_eV_Å": "under 0.05"}, "ground_state": {"method": "r²SCAN", "program": "dft", "energy_above_hull_meV_per_atom": 89, "magnetic_order": "none"}, "notes_on_the_results": {"notes": ["Without the coupling, neither edge is a threefold level that lies clear of the other bands, so no split-off energy is given.", "Spins at the valence edge: the band's two branches lie within 1 meV of each other. The edge is a valley away from the k-points at which time reversal makes them meet, so it has no linear coefficient.", "Spins at the conduction edge: the band's two branches lie within 1 meV of each other. Near Γ they have no splitting that is linear in k, or one with a coefficient under 0.05 eV Å."]}, "run_times": {"this_property": ["r²SCAN+SOC single point with band energies (8 atoms, 5×5×5 k-mesh, with a search for the band edges over many further k-points): 12 s on 16 vCPUs (AMD EPYC)."]}}